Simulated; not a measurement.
{"formula": "AgPb2Br5", "space_group": "C2/c", "property": "lattice thermal conductivity", "of": {"temperature_K": 300}, "method": {"name": "the phonons' Boltzmann equation with three-phonon, four-phonon and isotope scattering, and wave-like tunnelling between branches, on forces from r²SCAN+rVV10", "program": "The DFT code, phono3py 4.13 and FourPhonon 1.3, with our own scripts for the force constants", "known_error": "In our tests near 300 K, some in PBEsol, crystals that were too anharmonic for this method or had imaginary modes came out at 0.3 to 4 times the measured value."}, "notes": ["An element's sites are numbered in the order in which the structure lists them.", "Wavevectors q are in the reciprocal axes of the conventional cell.", "The vibrations are calculated without spin–orbit coupling, which can shift them with such heavy atoms.", "The remaining notes are on the crystal's structure and ground state.", "r²SCAN+rVV10 puts Cu's and Ag's filled d levels too high, so such a compound's gap is typically 1 to 2 eV too narrow, and can close.", "With spin–orbit coupling a gap in r²SCAN+rVV10 is usually too narrow, so it needn't be nearer the real one than the gap without."], "caution": "Some of these results are doubtful; see the notes after them.", "structure": {"cell": {"a": 16.569, "b": 7.035, "c": 7.978, "beta": 96.23}, "sites": [["Ag", "4c", 0.25, 0.25, 0], ["Pb", "8f", 0.1041, 0.231, 0.566], ["Br", "4e", 0, 0.0761, 0.25], ["Br", "8f", 0.0873, 0.3811, 0.9235], ["Br", "8f", 0.2212, 0.0876, 0.3176]], "relaxed_in": "r²SCAN+rVV10", "starting_structure": "a measured one from the Crystallography Open Database"}, "values": {"conductivity_W_per_m_K": null}, "ground_state": {"method": "r²SCAN+rVV10", "program": "dft", "energy_above_hull_meV_per_atom": 0, "magnetic_order": "none"}, "notes_on_the_results": {"notes": ["The conductivity isn't settled, since at 300 K the calculated widths of its phonons are on average 20.7% of their frequencies, counting none as over 100%, and we trust this perturbation theory only up to 8%. The fitted force constants give no imaginary phonon.", "The solution itself came to 0.32 W/(m K), as a mean over directions. That and the figures below may be far off, and count as no values. In our tests, crystals that were too anharmonic mostly came out at 0.4 to 0.9 times their measured conductivities, but CuI at 4 times. The force constants were fitted to the forces in 86 randomly displaced supercells, with Born charges found by perturbation theory with r²SCAN.", "By direction, the solution came to 0.31 W/(m K) along a, 0.30 along b and 0.36 along c.", "The heat capacity is 1.41 MJ/(m³ K). In displacements as large as classical thermal motion's, the cubic forces are 26% of the harmonic ones. The strongest bonds set that figure, which says little of a loosely held atom. Over all the modes, most of which carry little heat, the phonons' widths are on average 20.7% of their frequencies. Four-phonon collisions make 32% of the scattering of those that carry the heat.", "Half of the heat is carried by phonons below 19 cm⁻¹, and nine tenths below 93, in a spectrum that reaches 155. Half is carried by free paths of over 1.5 nm, in modes that hold 0.95% of the heat capacity. Half is carried by phonons that are faster than 1.0 km/s, and half by those that live longer than 1.6 ps. These medians follow whichever modes still carry the heat, so more scattering can raise them.", "By frequency, in steps of 20 cm⁻¹ from zero, the shares of the heat are 51, 16, 14, 6, 5 and 4%, with 4% above 120. By branch, counted from the lowest at each wavevector, the first 6 carry 21, 20, 13, 2, 2 and 1%, and the other 42 together 40%.", "These are the 8 modes with the largest shares of the heat on this mesh of 486 wavevectors, each with its number of equivalent wavevectors, its frequency, speed and lifetime, and their joint share: branch 3 at q = (0, 0, 1/9), ×2, 13 cm⁻¹, 2.8 km/s, 7.3 ps, 3.7%; branch 3 at q = (0, 1/9, 0), ×2, 13 cm⁻¹, 2.4 km/s, 8.5 ps, 3.5%; branch 1 at q = (0, 1/9, 1/9), ×4, 8 cm⁻¹, 1.0 km/s, 27 ps, 3.5%; branch 2 at q = (0, 0, 1/9), ×2, 7 cm⁻¹, 1.5 km/s, 21 ps, 3.1%; branch 2 at q = (1/3, 0, 0), ×2, 9 cm⁻¹, 1.4 km/s, 12 ps, 2.5%; branch 1 at q = (0, 0, 1/9), ×2, 6 cm⁻¹, 1.4 km/s, 16 ps, 1.8%; branch 2 at q = (0, 1/9, 0), ×2, 7 cm⁻¹, 1.3 km/s, 13 ps, 1.7%; branch 3 at q = (0, 1/9, 1/9), ×4, 19 cm⁻¹, 2.3 km/s, 2.5 ps, 1.6%. The modes nearest Γ also stand for the longer waves that the mesh misses, so their shares, and those of the lowest frequencies, depend on the mesh. The four-phonon rates are sampled at random, so the lifetime and share of a mode that is scattered mostly that way can be far off.", "It would be 14% higher without four-phonon scattering, the same with one isotope of each element, and the same by relaxation times. Tunnelling between modes gives 74% of it, or 0.24 W/(m K), which is left out of the shares of the heat above. Our own correction for the longest sound waves, which phono3py's mesh samples poorly, gives 3% of the conductivity. In grains of 100 nm, whose walls scatter every phonon, it is 0.32 W/(m K), or 100% as much. That includes 0.24 W/(m K) of tunnelling, which was calculated again with the walls' scattering added to the modes' widths. Of the heat in those grains, tunnelling aside, half is carried below 23 cm⁻¹ and nine tenths below 96, and the lowest three branches carry 52%. With tunnelling, the conductivity within such a grain is 0.31 W/(m K) along a, 0.29 along b and 0.35 along c. Tunnelling isn't calculated again for the mean values without four-phonon scattering and with one isotope of each element, but is held at 0.24 W/(m K).", "By the fitted force constants, the lowest optical mode at Γ is 26 cm⁻¹, with 68% of its kinetic energy on Ag and 22% on Br (14% on Br3); and the lowest mode of the waves that double the cell, at the zone-boundary point q = (1, 0, 0), is 17 cm⁻¹, with 45% of its kinetic energy on Pb, 28% on Ag and 27% on Br (22% on Br3). Under 40 cm⁻¹ the fit can be off by tens of cm⁻¹, and can hide a weak instability. A mode can be low because its atoms are heavy, so these shares needn't show which atom is held most loosely.", "At 300 K its phonons are strongly damped. Heat then also shifts their frequencies, which is left out, and can change the value by a third or more.", "A separate calculation of its harmonic spectrum, by frozen waves, found no imaginary mode at its own wavevectors."]}, "run_times": {"this_property": ["Drawing of randomly displaced supercells: 2 s on 4 vCPUs (Intel Xeon).", "r²SCAN+rVV10 single point, 88 runs: from 6 s (48 atoms, 4 k-points) to 23 s (80 atoms, 6 k-points) on 16 vCPUs, summing to 18 min.", "r²SCAN+rVV10 single point, 2 runs (48 atoms, 2 k-points): 15 to 17 s each on 4 vCPUs (AMD EPYC).", "r²SCAN DFPT permittivity and Born charges with their ground state (16 atoms, 36 k-points, further k-points of its own for the field's response): 25 s on 16 vCPUs (AMD EPYC).", "phono3py and FourPhonon, phonon Boltzmann transport with three-phonon scattering and randomly sampled four-phonon processes, after a fit of force constants to given forces (16 atoms, 486 three-phonon q-points): 11 min on 16 vCPUs (Intel Xeon).", "Together these used 7.9 vCPU-hours."]}}